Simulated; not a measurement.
{"fragment": "Co(CO)2(NO)", "formula": "CoC2NO3", "covered_by": "Si*, 18 in the cell, or 16.1 a nm²", "face": "CoSi₂(111)", "about": "Part of a network of reactions for the thermal atomic layer deposition of CoSi2 on itself. The slab was cut from the crystal at rev-vdW-DF2's lattice (a = 5.349 Å), and is 10.7 Å thick, with its lowest 50% of atoms held and Si outermost. In rev-vdW-DF2 it had the lowest surface energy of 18 endings of 9 low-index faces that aren't polar, each in its smallest cell, at chemical potentials midway between those of the film's equilibria with its two neighbouring solids. In rev-vdW-DF2's tests of this slab with Cl, CO and an adatom, a finer k-mesh than the energies' moved an energy of adsorption by up to 0.02 eV (1.6%), a wider cell (where the site was the same) by 0.01 eV (1.2%), and more held layers by 0.09 eV (7.5%), where the percentages are of those energies' mean size.", "method": "Plane-wave PAW DFT in our DFT code. rev-vdW-DF2 made the structures and vibrations, from starts that learned potentials proposed, and r²SCAN+rVV10, optB88-vdW and RPBE are single points on those structures. optB88-vdW is close kin to rev-vdW-DF2, so their agreement shows little. RPBE has no dispersion, so it binds large fragments too weakly, to the slab and to each other. A star marks what is adsorbed. Energies are electronic, with no zero-point energy unless they say so. PET-MAD ran with D3 dispersion. The slab is Co36Si72, with its lowest 54 atoms held, in a cell of 1.12 nm² by 30 Å, with a dipole correction. Its k-mesh is 2×2 shifted for structures and 3×3 shifted for energies, which are extrapolated from a Gaussian smearing of 0.2 eV. Each energy had a search for lower electronic states. rev-vdW-DF2's also tested for a magnet, and the other methods have spin only where it found one. In a bond or a structure the slab's atoms are marked (s) and the layer's (l), and z is from the slab's highest atom under the layer alone. Atoms count as bonded within 1.22 times the sum of their covalent radii plus 0.1 Å, and hollows of different stacking aren't told apart. Wavenumbers are with the slab held still, so by the reduced mass the stretch of a bond to one of its atoms is too low, by up to about half where that atom is much the lighter. The layer is held still too, so the stretch of a heavy atom's bond to one of its light atoms can be several times too low. The layer serves as the surface. Its atoms stay near their places in the lowest arrangement found in which all touch the slab, and none of the slab's moves by over about 1.8 Å. Each energy is taken against that layer alone. Whatever the equation names is added to the whole layer. Whether such a layer would form, or last at a process's temperature, isn't tested here.", "the_layer_alone_in_rev-vdW-DF2": {"copies_by_their_bonds": {"Si to 1 Si": 9, "Si to 1 Co and 3 Si": 9}, "contacts_of_bonding_length_between_copies": {"Si–Si": 27}}, "known_errors": ["Against 9 binding energies of H, O and small molecules on Ru, Rh and Ir, derived from measurements, the mean absolute error was 0.33 eV (29% of the mean size) in rev-vdW-DF2, 0.49 (43%) in r²SCAN+rVV10, 0.33 (29%) in optB88-vdW and 0.29 (25%) in RPBE. In rev-vdW-DF2, all of them were too strong. RPBE's error is mostly that of NH₃ and two alkanes, which it binds too weakly or not at all. In rev-vdW-DF2, 7 differences between them of over 0.2 eV (0.61 on average) were 25% off, and 100% had the right sign. So rev-vdW-DF2 missed our pass mark (0.2 eV and 25%, with differences under 50% off and 85% right in sign). Trends between faces are barely tested. No measured case had a halogen, a precursor or a large ligand, or was on Mo or a compound.", "In all 26 whole reactions that were checked against tabulated enthalpies (of metal halides, carbonyls and RuO₄), all four methods put the way from the gaseous precursor to the film too far uphill, by a mean 1.6 to 1.9 eV a molecule (47% to 57% of the mean size). Their spread doesn't show this error, and how it's shared among the steps is unknown.", "That check is of clean faces. Among spectators only two values were checked, water's binding among O on Ru and CO's barrier to burning among O on Rh (with 0.44 of a layer, against the measured 0.5), and the mean absolute error was 0.18 eV (20% of the mean size) in rev-vdW-DF2, 0.33 (37%) in r²SCAN+rVV10, 0.18 (21%) in optB88-vdW and 0.27 (30%) in RPBE. These are too few for a pass.", "A lower arrangement may exist. A fragment that is no step's reactant has seldom had such a start.", "Of 161 random states and tops on covered faces, a search twice as long from another seed found one lower by over 0.1 eV for 29 (18%), by 1.12 eV at most, and only a higher one for 25. It found one for 1 of the 2 that had none.", "In 14 random cases with no spin in the narrower cells, VASP's r²SCAN+rVV10 gave the saddles' heights over their two ends within 0.008 eV of this program's on average (1.0% of their mean size), and 0.04 eV at worst."], "search": "The learned potential PET-MAD relaxed 112 starts, and then 96 changes to the lowest. Another learned potential relaxed the lowest again, with more starts. DFT relaxed 4 of the proposed structures.", "reaction": "Co(solid) + 2 CH4(g) + 3 H2O(g) + NH3(g) → Co(CO)2(NO)* + 8.5 H2(g)", "its_energy_eV": {"covered": {"rev-vdW-DF2": 5.9, "r²SCAN+rVV10": 6.82, "optB88-vdW": 5.5, "RPBE": 6.83, "range": "1.33 eV, 21% of their mean size (1.32 eV without RPBE)", "signs": "agree"}}, "in_rev-vdW-DF2": {"bonded": "Co to 1 Si; O to 1 Si", "bonds_to_the_slab_Å": {"Co1–Si(l)": [2.27], "O7–Si(l)": [1.84]}, "own_bonds_Å": {"Co1–C2": 1.77, "C2–O3": 1.15, "Co1–C4": 1.78, "C4–O5": 1.15, "Co1–N6": 1.63, "N6–O7": 1.27}, "bader_charge_e": -0.79, "bader_charges_e": {"Co1": 0.54, "C2": 0.93, "O3": -1.11, "C4": 0.92, "O5": -1.11, "N6": -0.18, "O7": -0.78}, "work_function_eV": {"the_layer_alone": 5.13, "with_it": 5.13}, "structure_Å": "Co1 0.00 0.00 4.84; C2 -0.85 -1.46 5.39; O3 -1.44 -2.37 5.78; C4 1.63 -0.44 5.42; O5 2.67 -0.69 5.85; N6 -0.73 1.45 4.70; O7 -1.38 2.45 4.25; Si(l) 0.33 -0.53 2.66; Si(l) -1.53 2.69 2.43"}, "notes": ["On the clean face it relaxed to Co(CO)(NO)* + CO*."], "run_times": ["a search for a fragment's layers with the learned potential PET-MAD (134 atoms): 4,875 s on 16 vCPUs (AMD EPYC).", "anneals by molecular dynamics, and relaxations with a learned potential, and not DFT (126 atoms): 145 s on one shared H100.", "relaxations with a learned potential, and not DFT, 2 runs (126 to 133 atoms): 2 to 56 s each on one shared H100.", "rev-vdW-DF2 relaxation of a slab in our DFT code, 7 runs (126 to 133 atoms): 55 to 845 s each on 16 vCPUs (AMD EPYC, Intel Xeon).", "rev-vdW-DF2 single point on a slab in our DFT code, with a search for lower electronic states, 4 runs (126 to 133 atoms): 33 to 660 s each on 16 vCPUs (AMD EPYC).", "a search for a fragment's poses with the learned potential PET-MAD (133 atoms): 3,140 s on 16 vCPUs (Intel Xeon).", "r²SCAN+rVV10 single point on a slab in our DFT code, with a search for lower electronic states, 2 runs (126 to 133 atoms): 220 to 269 s each on 16 vCPUs (AMD EPYC).", "optB88-vdW single point on a slab in our DFT code, with a search for lower electronic states, 2 runs (126 to 133 atoms): 64 to 67 s each on 16 vCPUs (AMD EPYC).", "RPBE single point on a slab in our DFT code, with a search for lower electronic states, 2 runs (126 to 133 atoms): 60 to 239 s each on 16 vCPUs (AMD EPYC, Intel Xeon).", "rev-vdW-DF2 force constants of an adsorbate by finite differences in our DFT code, 2 runs (133 atoms): 512 to 1,013 s each on 16 vCPUs (AMD EPYC, Intel Xeon)."]}